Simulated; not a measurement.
{"formula": "Bi2AlSe4Br", "space_group": "C2/m", "property": "orbital make-up of the electronic states", "method": {"name": "r²SCAN+rVV10, with Löwdin's projections of the states", "program": "our DFT code", "known_error": "In our tests on 61 crystals, our DFT code and VASP agreed within 0.05 eV on a centre and 1 point on a share nine times in ten, but another choice of orbitals often changes a share by 10 to 60% of itself, and typically moves a centre by 0.1 eV, or by 0.3 for an early metal's d and 0.7 for a metal's p."}, "notes": ["Our DFT code projects the states on free atoms' orbitals, made orthogonal by Löwdin's method, and our own script averages over energy, so counts and shares are approximate.", "A shell's centre is the mean energy of the middle 80% of its filled states, over all its element's atoms, and its marks are the means around their 10% and 90% points. Its count includes its share of the bonds, so a formally empty shell has one too.", "Energies are from the valence-band top, and states are counted down to −17 eV. A shell may have gaps between its marks, so its centre is a mean and needn't be a level. Weight in a distant band can pull a mark far out, and the centre too.", "The shares of the highest filled and the lowest empty state are means over any states that are degenerate with them. Those within 0.3 eV can differ, since a flatter band nearby can outweigh that state.", "The rest of the states lies in shells that aren't named, such as most elements' outer s, or in no orbital, as between the atoms.", "These states are calculated without spin–orbit coupling, which would split Bi 6p, Br 4p and Se 4p.", "The remaining notes are on the crystal's structure and ground state.", "Without spin–orbit coupling, the gap in r²SCAN+rVV10 of a compound of Pb, Bi or Po can be far wider than the real one, as it is in PbTe and Bi₂Te₃.", "With spin–orbit coupling a gap in r²SCAN+rVV10 is usually too narrow, so it needn't be nearer the real one than the gap without."], "structure": {"cell": {"a": 12.704, "b": 3.918, "c": 9.482, "beta": 117.97}, "sites": [["Bi", "4i", 0.2062, 0, 0.7476], ["Al", "2a", 0, 0, 0], ["Se", "4i", 0.1553, 0, 0.2926], ["Se", "4i", 0.3895, 0, 0.06], ["Br", "2d", 0, 0.5, 0.5]], "relaxed_in": "r²SCAN+rVV10", "starting_structure": "a calculated one, made by putting other elements into a structure from the Materials Project or the Crystallography Open Database and relaxing it with the learned potential PET-OMat"}, "values": {"filled_shells": {"Bi 6s": {"electrons_per_atom": 1.9, "centre_eV": -10.15, "lower_mark_eV": -13.6, "upper_mark_eV": -4.3}, "Bi 6p": {"electrons_per_atom": 2.3, "centre_eV": null, "lower_mark_eV": null, "upper_mark_eV": -1.4}, "Al 3p": {"electrons_per_atom": 1.8, "centre_eV": null, "lower_mark_eV": null, "upper_mark_eV": -1.6}, "Se 4p": {"electrons_per_atom": 4.5, "centre_eV": -2.32, "lower_mark_eV": -5.1, "upper_mark_eV": -0.7}, "Br 4p": {"electrons_per_atom": 5.5, "centre_eV": -1.99, "lower_mark_eV": -3.9, "upper_mark_eV": -0.8}}, "shares_within_0.3_eV_of_the_valence_band_top_percent": {"Se 4p": 75, "Br 4p": 12, "Bi 6p": 6, "Bi 6s": 5, "Al 3p": 1, "the rest": 2}, "shares_within_0.3_eV_of_the_conduction_band_bottom_percent": {"Bi 6p": 45, "Se 4p": 21, "Al 3p": 5, "Br 4p": 1, "Bi 6s": 1, "the rest": 26}, "shares_of_the_highest_filled_state_percent": {"Se 4p": 73, "Bi 6p": 9, "Br 4p": 9, "Bi 6s": 6, "Al 3p": 1, "the rest": 1}, "shares_of_the_lowest_empty_state_percent": {"Bi 6p": 43, "Se 4p": 19, "Al 3p": 3, "Bi 6s": 1, "Br 4p": 1, "the rest": 33}}, "ground_state": {"method": "r²SCAN+rVV10", "program": "our DFT code", "energy_above_hull_meV_per_atom": 20, "magnetic_order": "none"}, "notes_on_the_results": {"notes": ["Part of Bi 6p lies far down, among the s bands, which pull its lower mark down to −10.6 eV, and can pull its centre too, which comes out at −3.65 eV, so neither is given as a value.", "Part of Al 3p lies far down, among the s bands, which pull its lower mark down to −13.5 eV, and can pull its centre too, which comes out at −6.37 eV, so neither is given as a value."]}, "run_times": {"this_property": ["Our DFT code, r²SCAN+rVV10 single point with density of states (8 atoms, 7×7×7 k-mesh, 16×16×16 k-mesh for the density of states): 1.7 min on 16 vCPUs (Intel Xeon)."]}}